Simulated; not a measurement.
{"material": "amorphous Si₇₃Zr₁₂Ti₉B₆ oxide", "nominal_atomic_percent": {"B": 2.02, "O": 66.33, "Si": 24.58, "Ti": 3.03, "Zr": 4.04}, "how_its_cells_were_made": "The learned potential PET-MAD-S 1.6 cooled 6 melts of about 100 atoms (starting temperature 4200 to 4500 K) at 110 to 120 K/ps, with its pressure corrected to DFT's, to 45% of their starting temperature, and then to 300 K in a few ps. VASP, in r²SCAN+rVV10 without spin, then relaxed each glass's atoms and volume at 0 K. Springs kept the hot anions from pairing. So fast a quench leaves more disorder than a real glass has, and the composition may really crystallise or unmix.", "cell": "Number 4 of 6. One cell's values scatter about the glass's.", "atoms_in_the_cell": {"B": 2, "O": 65, "Si": 24, "Ti": 3, "Zr": 4}, "structure": {"method": "A learned potential's quench, last relaxed in r²SCAN+rVV10 by our DFT code.", "cubic_cell_side_angstrom": 11.078, "positions_angstrom": {"B": [[1.16, 9.05, 3.17], [2.74, 3.53, 7.25]], "O": [[5.04, 2.88, 2.18], [4.43, 6.69, 9.11], [8.78, 1.12, 6.19], [3.81, 10.1, 2.92], [2.55, 10.38, 7.73], [4.51, 8.42, 1.2], [2.15, 3.88, 1.43], [7.07, 9.16, 0.89], [1.73, 9.84, 4.15], [6.96, 9.54, 4.03], [5.9, 5.38, 1.93], [8.52, 9.43, 7.39], [1.89, 5.95, 10.86], [7.44, 3.13, 7.16], [1.43, 8.95, 9.68], [2.69, 1.36, 1.93], [3.63, 7.51, 3.56], [10.01, 1.09, 10.63], [8.38, 5.35, 8.45], [1.15, 6.49, 7.85], [8.26, 1.19, 8.7], [3.83, 4.36, 10.4], [2.3, 2.46, 7.97], [5.32, 9.12, 10.0], [4.09, 10.14, 5.53], [10.02, 10.62, 1.66], [2.63, 8.16, 6.39], [0.18, 1.99, 1.58], [8.24, 7.5, 2.5], [1.36, 2.92, 3.68], [8.13, 5.64, 0.07], [10.28, 10.46, 5.12], [0.05, 7.98, 6.02], [7.05, 1.53, 3.94], [9.76, 1.78, 3.92], [8.73, 3.35, 10.02], [6.65, 6.94, 4.42], [4.55, 0.9, 3.96], [8.88, 8.1, 5.02], [5.19, 11.04, 0.85], [10.92, 10.33, 8.16], [8.36, 4.39, 2.74], [10.96, 8.58, 3.41], [6.95, 5.58, 6.49], [10.52, 5.34, 9.91], [1.85, 6.18, 5.12], [4.48, 6.09, 5.57], [8.58, 1.78, 1.54], [0.25, 1.84, 5.89], [4.82, 8.85, 7.55], [6.33, 0.73, 6.79], [6.83, 7.53, 8.46], [9.01, 9.79, 10.05], [9.88, 7.83, 8.59], [10.4, 7.71, 0.26], [1.4, 3.3, 10.22], [3.46, 4.56, 7.77], [2.41, 0.95, 5.02], [1.49, 0.66, 9.63], [3.65, 4.94, 3.38], [1.85, 8.64, 2.06], [10.74, 2.33, 8.56], [5.98, 4.34, 4.3], [2.45, 3.49, 5.92], [5.86, 4.51, 8.76]], "Si": [[9.61, 9.5, 8.61], [1.57, 2.55, 2.14], [10.01, 1.06, 1.15], [7.11, 4.55, 7.78], [7.65, 1.51, 7.25], [1.35, 10.31, 8.85], [1.2, 2.17, 9.11], [10.09, 0.99, 5.3], [5.08, 4.33, 2.89], [10.38, 8.87, 4.91], [3.45, 8.6, 2.38], [5.98, 5.7, 5.18], [7.64, 8.09, 3.9], [5.57, 9.47, 0.49], [2.29, 4.41, 10.99], [4.35, 5.06, 9.04], [1.62, 2.32, 5.15], [9.02, 4.94, 9.97], [3.48, 9.39, 6.88], [1.41, 7.12, 6.43], [5.33, 8.02, 8.84], [3.14, 10.78, 4.3], [9.44, 2.0, 9.47], [3.31, 6.17, 4.41]], "Ti": [[4.46, 1.11, 2.09], [8.32, 2.51, 3.12], [7.68, 5.73, 1.81]], "Zr": [[6.14, 0.09, 4.91], [9.12, 9.03, 0.8], [0.57, 7.05, 9.86], [8.38, 7.46, 7.33]]}}, "density": {"method": "The volume that VASP's r²SCAN+rVV10 gave after the learned potential's quench.", "known_error": "It was 4% from the measured density (root mean square) in 45 oxide glasses and dense films.", "g_per_cm3": 2.74}, "thermal_conductivity": {"method": "Calculated by the harmonic theory of Allen and Feldman, in r²SCAN+rVV10 without spin, by our plane-wave PAW DFT code. That relaxed the cell's atoms again at its volume, to 0.003 eV/Å, and found its force constants by perturbation theory, at 500 eV and Γ. They were interpolated to 4×4×4 wavevectors, with the long-ranged forces of the Born charges. A mode's diffusivity sums its couplings to the others by the heat flux, and we gave that sum's delta function a Gaussian's standard deviation of 1.5 meV, which is four spacings of the lower half of the modes. The modes have Bose–Einstein statistics, and the structure is frozen at every temperature. Anharmonicity, the long free paths of sound waves, any electrons' heat and a film's interfaces are left out.", "known_error": "It usually reads low, and it failed its check on films. For about 55 bulk oxide glasses at room temperature, it gave a median 0.8 of the measured value, and 0.65 to 1.1 for eight in ten. About a quarter of those were measured as diffusivities, which we multiplied by our own heat capacities. For 19 oxide and nitride films the median was 0.8 too, but that range was 0.5 to 1.6, and it predicted the changes between one laboratory's films no better than assuming none. In–Zn and In–Ga–Zn oxides read 0.45 to 0.75, and no oxide of Hf or Zr could be checked. Other temperatures are nearly unchecked, and the cold values can be much lower still, as Si₃N₄'s was at 100 K.", "at_300_k_w_per_m_k": 0.82, "along_x_y_and_z_at_300_k_w_per_m_k": [0.851, 0.812, 0.798], "by_temperature_w_per_m_k": {"100 K": 0.424, "150 K": 0.576, "200 K": 0.682, "250 K": 0.76, "300 K": 0.82, "400 K": 0.904, "500 K": 0.958, "600 K": 0.994}}, "dielectric_response": {"method": "Perturbation theory in r²SCAN+rVV10 by our DFT code, on a shifted 2×2×2 mesh, with the ions' part from the harmonic modes at Γ. One soft mode can dominate that part in a cell.", "known_error": "These weren't themselves checked against measurements. In 356 oxide cells both constants were a median 2% above those of a method in VASP, whose static constant erred by about 25% against measured oxides. That one was 1.6 to 1.8 times too high for five of nine films with much La or Zr, and only 0.4 to 0.6 of the four highest measured constants, those of Nb₂O₅, SrTa₂O₆, LaLuO₃ and a bismuth borate.", "electronic_dielectric_constant": 2.63, "static_dielectric_constant": 5.79, "mean_born_charges_e": {"B": 2.19, "O": -1.79, "Si": 3.41, "Ti": 3.91, "Zr": 4.5}}, "run_times": ["r²SCAN+rVV10 relaxation, perturbation theory with a field and Allen–Feldman sums in our DFT code (98 atoms): 446 s on 16 vCPUs (AMD EPYC)."]}